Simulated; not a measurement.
{"formula": "C12H8N2O4Se", "space_group": "C2/c", "property": "electric field gradients and quadrupole couplings", "method": {"name": "r²SCAN+rVV10", "program": "dft", "known_error": "In our tests on 74 crystals, 83 quadrupole couplings of various elements lay typically 10% from the measured ones, and within 25% four times in five, though small ones can be far off."}, "notes": ["The gradients are for atoms at rest. Vzz is the tensor's principal value of largest size. A coupling is the size of eQVzz/h, for the isotope's tabulated quadrupole moment Q (Stone, IAEA, INDC(NDS)-0833, 2021). A site's number counts its element's sites in the structure's order.", "Our tests had no ²H, and no ¹⁴N in a molecule. Where water or a CH₃, NH₃ or NH₄ group turns, a measured coupling is an average, and can be far smaller."], "caution": "The crystal's structure or ground state is in some doubt; see the notes after the results.", "values": {"sites": {"C1": {"Vzz_1e21_V_per_m2": -2.92, "asymmetry": 0.76}, "C2": {"Vzz_1e21_V_per_m2": 3.32, "asymmetry": 0.24}, "C3": {"Vzz_1e21_V_per_m2": 3.3, "asymmetry": 0.2}, "C4": {"Vzz_1e21_V_per_m2": -2.85, "asymmetry": 0.53}, "C5": {"Vzz_1e21_V_per_m2": 2.75, "asymmetry": 0.2}, "C6": {"Vzz_1e21_V_per_m2": 2.92, "asymmetry": 0.28}, "H1": {"Vzz_1e21_V_per_m2": 2.86, "asymmetry": 0.03, "isotope": "2H", "quadrupole_coupling_size_MHz": 0.198, "highest_NQR_line_MHz": 0.15}, "H2": {"Vzz_1e21_V_per_m2": 2.87, "asymmetry": 0.05, "isotope": "2H", "quadrupole_coupling_size_MHz": 0.199, "highest_NQR_line_MHz": 0.151}, "H3": {"Vzz_1e21_V_per_m2": 2.81, "asymmetry": 0.07, "isotope": "2H", "quadrupole_coupling_size_MHz": 0.194, "highest_NQR_line_MHz": 0.149}, "H4": {"Vzz_1e21_V_per_m2": 2.76, "asymmetry": 0.06, "isotope": "2H", "quadrupole_coupling_size_MHz": 0.191, "highest_NQR_line_MHz": 0.146}, "O1": {"Vzz_1e21_V_per_m2": -21.6, "asymmetry": 0.74, "isotope": "17O", "quadrupole_coupling_size_MHz": 13.4, "highest_NQR_line_MHz": 3.7}, "O2": {"Vzz_1e21_V_per_m2": -22.1, "asymmetry": 0.67, "isotope": "17O", "quadrupole_coupling_size_MHz": 13.7, "highest_NQR_line_MHz": 3.83}, "N": {"Vzz_1e21_V_per_m2": -2.42, "asymmetry": 0.23, "Vzz_axis": "at 61° to its shortest bond (to O)", "isotope": "14N", "quadrupole_coupling_size_MHz": 1.2, "highest_NQR_line_MHz": 0.967}, "Se": {"Vzz_1e21_V_per_m2": -52.2, "asymmetry": 0.65}}}, "structure": {"cell": {"a": 7.058, "b": 14.089, "c": 11.348, "beta": 99.61}, "sites": [["C", "8f", 0.0881, 0.1538, 0.01], ["C", "8f", 0.1494, 0.1784, 0.1291], ["C", "8f", 0.1507, 0.0719, 0.9603], ["C", "8f", 0.1624, 0.4648, 0.8478], ["C", "8f", 0.2223, 0.4874, 0.968], ["C", "8f", 0.2272, 0.3821, 0.7992], ["H", "8f", 0.0991, 0.2432, 0.1646], ["H", "8f", 0.1016, 0.0559, 0.8669], ["H", "8f", 0.1698, 0.449, 0.5053], ["H", "8f", 0.1819, 0.3643, 0.7059], ["O", "8f", 0.0754, 0.2948, 0.525], ["O", "8f", 0.1339, 0.184, 0.6588], ["N", "8f", 0.0489, 0.2148, 0.5631], ["Se", "4e", 0, 0.4475, 0.25]], "relaxed_in": "r²SCAN+rVV10", "starting_structure": "a measured one from the Crystallography Open Database"}, "ground_state": {"method": "r²SCAN+rVV10", "program": "dft", "energy_above_hull_meV_per_atom": 483, "magnetic_order": "none"}, "notes_on_the_results": {"notes": ["By Löwdin's projections, N's p orbital along the axis of Vzz holds 1.13 electrons, and the two across it 1.06 each on average. These counts move charge from anions to cations, so they compare only between sites with like neighbours, and to about 0.03 electron. In our tests an imbalance of under 0.2 electron followed the gradient poorly.", "The remaining notes are on the crystal's structure and ground state.", "In our tests on crystals of molecules, so narrow a gap in r²SCAN+rVV10 was typically 25 to 40% narrower than HSE06's, which may itself be too narrow."]}, "run_times": {"this_property": ["r²SCAN+rVV10 single point with electric field gradients (54 atoms, 80 k-points): 20 s on 16 vCPUs (AMD EPYC).", "r²SCAN+rVV10 single point (54 atoms, 80 k-points): 26 s on 16 vCPUs (AMD EPYC).", "Together these used 12 vCPU-minutes."]}}